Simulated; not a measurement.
{"formula": "ZrSe2", "space_group": "P-3m1", "property": "relaxed structure and ground state", "method": {"name": "BLYP", "program": "dft", "in_general": "The crystal is relaxed with density functional theory in a plane-wave PAW code, using BLYP, a GGA functional, with spin. DFT starts from a learned potential's guess (PET-MAD or PET-OMat) where that lies near the starting structure, and from the starting structure too where the guess goes far. A few collinear magnetic orders are tried wherever a moment survives, and the relaxation keeps the starting symmetry unless such an order lowers it. All this is at 0 K, for perfectly ordered crystals, without zero-point energy, spin–orbit coupling, a Hubbard U or long-range dispersion forces."}, "caution": "Some of these results are doubtful; see the notes after them.", "values": {"volume_Å3_per_atom": 49.46, "density_g_per_cm3": 2.79, "formation_energy_eV_per_atom": -1.426, "band_gap_eV": 0.74, "least_direct_gap_eV": 1.16, "magnetic_order": "none"}, "structure": {"cell": {"a": 3.893, "c": 11.303}, "sites": [["Zr", "1a", 0, 0, 0], ["Se", "2d", "1/3", "2/3", 0.1387]], "relaxed_in": "BLYP", "starting_structure": "a calculated one from the Materials Project", "before_relaxation": {"space_group": "P-3m1", "cell": {"a": 3.811, "c": 6.4}, "sites": [["Zr", "1a", 0, 0, 0], ["Se", "2d", "1/3", "2/3", 0.2441]]}}, "notes_on_the_results": {"notes": ["Relaxed ZrSe₂: space group P-3m1, 3 atoms in the primitive cell, 49.46 Å³ per atom, 2.79 g/cm³", "Neighbours: Zr has 6 Se at 2.74 Å [ZrSe₆ octahedron]. Se has 3 Zr at 2.74 Å. The shortest Zr–Zr distance is 3.89 Å.", "The strongest bonds, judged by their lengths, form layers.", "DFT ends in this structure from a learned potential's guess, which lay near the starting structure.", "Formation energy: −1.426 eV per atom, from hcp Zr (space group P6_3/mmc) and trigonal Se (space group P3_121).", "Magnetism: no moments survive from a start with parallel spins.", "Band gap (BLYP): 0.74 eV, indirect, from Γ to L. The least direct gap is 1.16 eV, at Γ."], "on_the_method": {"caveats": ["Its layers, chains or molecules are all but unbound in this functional, so its volume probably depends on where the relaxation stopped."]}}, "run_times": {"this_calculation": ["BLYP single point, 2 runs (3 atoms): 2 s (400 k-points) and 5 s (144 k-points, spin-polarised) on 4 vCPUs.", "BLYP relaxation, unconverged (3 atoms, 288 k-points, 30 steps): 1.7 min on 4 vCPUs (Intel Xeon).", "BLYP relaxation, 2 runs (3 atoms): 2 s (144 k-points, 2 steps) and 23 s (400 k-points, 11 steps) on 4 vCPUs (AMD EPYC).", "BLYP single point with band energies, 2 runs (3 atoms, 192 k-points, cell with vacuum): 4 s (bands at 116 k-points) and 5 s (bands at 34 k-points) on 4 vCPUs.", "Together these used 9.4 vCPU-minutes."]}}